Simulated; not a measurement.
{"formula": "NaZr2AsTe2", "space_group": "R-3m", "property": "phonon-limited electrical resistivity", "method": {"name": "Harmonic phonons and their coupling to the electrons by linear response in PBEsol, with spin–orbit coupling, and then the Boltzmann equation, whose result our own script scales to the converged plasma energy", "program": "dft", "known_error": "In our tests on 16 heavy metals it gave 0.6 to 1.3 times the measured resistivities, and typically 0.85 times."}, "notes": ["The mesh of phonons stands for a supercell 14 Å wide. The electrons' smearing of 0.4 eV, with which the phonons were calculated, can hide a weak charge-density wave. For the sums over the Fermi surface, the phonons and their coupling were interpolated onto a much denser mesh.", "The resistivity that is given without an axis is the inverse of the conductivity's mean over directions, the mean free path is a mean too, and the plasma energy a root mean square.", "In our tests on 19 superconductors, which were without spin–orbit coupling, λ in PBEsol missed the value inferred from experiment by a factor of 1.4 on average.", "It's in PBEsol since we don't run r²SCAN's linear response with spin–orbit coupling."], "caution": "Some of these results are doubtful; see the notes after them.", "values": {"resistivity_300K_microohm_cm": 83, "resistivity_by_axis_300K_microohm_cm": {"a": 58, "c": 550}, "resistivity_rise_300K_percent_per_K": 0.35, "resistivity_77K_microohm_cm": 16, "resistivity_of_8nm_wire_along_best_of_three_axes_300K_microohm_cm": 79, "current_weighted_mean_free_path_300K_nm": 4.3, "drude_lifetime_300K_fs": 7.3, "electronic_thermal_conductivity_by_wiedemann_franz_300K_W_per_m_K": 8.9, "plasma_energy_eV": 2.8, "plasma_energy_by_axis_eV": {"a": 3.4, "c": 0.97}, "root_mean_square_fermi_speed_1e6_m_per_s": 0.48, "states_of_both_spins_at_fermi_level_per_eV_per_atom": 0.33, "electron_phonon_coupling_lambda": 0.45, "transport_electron_phonon_coupling": 0.61, "phonon_energy_below_which_half_of_the_transport_coupling_lies_meV": 10, "phonon_energy_below_which_half_of_the_resistivity_at_77K_lies_meV": 9.8}, "structure": {"cell": {"a": 4.007, "c": 32.237}, "sites": [["Na", "3a", 0, 0, 0], ["Zr", "6c", 0, 0, 0.1235], ["As", "3b", 0, 0, 0.5], ["Te", "6c", 0, 0, 0.2672]], "relaxed_in": "r²SCAN+rVV10", "starting_structure": "a calculated one from the Open Quantum Materials Database"}, "ground_state": {"method": "r²SCAN+rVV10", "program": "dft", "energy_above_hull_meV_per_atom": 0, "magnetic_order": "none"}, "notes_on_the_results": {"notes": ["The values aren't for the structure given, but for the one to which it relaxes again in PBEsol without dispersion forces or spin–orbit coupling, where its volume is 1.8% smaller and its cell's proportions change by 2%.", "The density of states is averaged over much less than 0.1 eV, and a mean over that range differs from it.", "In μΩ cm, the resistivity is 1207 times the transport coupling, λ_tr, over the square of the plasma energy in eV, times 0.97 for how fully 300 K excites the phonons, and times 0.94 for the rest: the current favours the states that scatter least, and the bands change within kT of the Fermi level. The rise with temperature and the value at 77 K are by Ziman's formula, which at 77 K lay 10 to 80% above the full Boltzmann equation in our tests.", "The wire is a square one along a, the best of three directions at right angles, whose walls scatter every electron diffusely. Wires in other directions may differ: in our two tests on cubic metals, they gave up to 7% more in NiAl, and about twice as much in ReO₃.", "The mean free path isn't scaled to the converged plasma energy, and its convergence with the mesh for the Fermi surface wasn't checked. With an eighth of the points on the mesh for the Fermi surface, the resistivity comes out 3% lower, and changes by up to 3% along single directions, and the wire's differs by 2%. The full mesh's density of states is within 3% of the converged one. The phonons' own mesh wasn't refined. At q = (0, 0, 1.5) and q = (0.5, 0, 0.5) in the reciprocal axes of the cell that is given, where a distortion would double the primitive cell, the phonons are merely interpolated, so an instability there could be missed."]}, "run_times": {"this_property": ["PBEsol single point, 2 runs (6 atoms): 3 s (100 k-points) and 10 s (722 k-points) on 4 vCPUs.", "PBEsol relaxation (6 atoms, 338 k-points, 6 steps): 15 s on 4 vCPUs (Intel Xeon).", "PBEsol+SOC DFPT electron–phonon coupling with its ground state, Boltzmann resistivity and Eliashberg equations (6 atoms, 128 k-points, 16-point q-mesh, 3,456-point fine k- and q-mesh): 13 min on 60 vCPUs (Intel Xeon).", "Together these used 13 vCPU-hours."]}}